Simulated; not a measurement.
{"formula": "Zr6RuPt", "space_group": "I4/mmm", "property": "orbital make-up of the electronic states", "method": {"name": "r²SCAN, with Löwdin's projections of the states", "program": "our DFT code", "known_error": "In our tests on 61 crystals, our DFT code and VASP agreed within 0.05 eV on a centre and 1 point on a share nine times in ten, but another choice of orbitals often changes a share by 10 to 60% of itself, and typically moves a centre by 0.1 eV, or by 0.3 for an early metal's d and 0.7 for a metal's p."}, "notes": ["Our DFT code projects the states on free atoms' orbitals, made orthogonal by Löwdin's method, and our own script averages over energy, so counts and shares are approximate.", "A shell's centre is the mean energy of the middle 80% of its filled states, over all its element's atoms, and its marks are the means around their 10% and 90% points. Its count includes its share of the bonds, so a formally empty shell has one too.", "Energies are from the Fermi level, and states are counted down to −12 eV, or −17 for Zr 4d. A shell may have gaps between its marks, so its centre is a mean and needn't be a level. Weight in a distant band can pull a mark far out, and the centre too.", "Densities of states are of both spins, and are converged to about 5%, except beside narrow peaks and in dips. Those at the Fermi level are averaged over about 0.1 eV, so beside a steep edge they take in its tail.", "The rest of the states lies in shells that aren't named, such as most elements' outer s, or in no orbital, as between the atoms. Most metals' empty p shells aren't projected on, so their neighbours' counts and shares take in part of that weight.", "These states are calculated without spin–orbit coupling, which would split Pt 5d."], "values": {"filled_shells": {"Zr 4d": {"electrons_per_atom": 3.1, "centre_eV": -1.63, "lower_mark_eV": -4.0, "upper_mark_eV": -0.3}, "Ru 4d": {"electrons_per_atom": 7.4, "centre_eV": -2.36, "lower_mark_eV": -3.7, "upper_mark_eV": -0.9}, "Pt 5d": {"electrons_per_atom": 8.9, "centre_eV": -4.21, "lower_mark_eV": -4.7, "upper_mark_eV": -2.1}}, "states_at_the_fermi_level_per_eV_per_atom": 1.01, "mean_states_per_eV_per_atom_in_ranges_from_the_fermi_level": {"−1.5 to 0 eV": 1.1, "−0.3 to 0 eV": 0.94, "0 to 0.3 eV": 1.0, "0 to 1.5 eV": 0.98}, "shares_at_the_fermi_level_percent": {"Zr 4d": 67, "Ru 4d": 12, "Pt 5d": 6, "the rest": 16}, "states_at_the_fermi_level_per_eV_per_atom_of_its_element": {"Zr 4d": 0.9, "Ru 4d": 0.94, "Pt 5d": 0.48}}, "structure": {"cell": {"a": 4.701, "c": 14.8}, "sites": [["Zr", "4e", 0, 0, 0.2486], ["Zr", "8g", 0, 0.5, 0.1097], ["Ru", "2a", 0, 0, 0], ["Pt", "2b", 0, 0, 0.5]], "relaxed_in": "r²SCAN", "starting_structure": "a calculated one from the Alexandria database"}, "ground_state": {"method": "r²SCAN", "program": "our DFT code", "energy_above_hull_meV_per_atom": 82, "magnetic_order": "none"}, "notes_on_the_results": {"notes": ["Within 1.5 eV of the Fermi level the density of states, per eV and atom and averaged over about 0.1 eV, is highest (1.67) at +1.30 eV. Within 1.5 eV of the Fermi level it is lowest (0.61) at +0.50 eV."]}, "run_times": {"this_property": ["Our DFT code, r²SCAN single point with density of states (8 atoms, 8×8×8 k-mesh, 15×15×15 k-mesh for the density of states): 15 s on 16 vCPUs (AMD EPYC)."]}}